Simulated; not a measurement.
{"material": "amorphous SiO₂/largely crystalline HfO₂ with an oxide layer of 75% Mg and 25% Li", "family": "dipole layers between amorphous silica and largely crystalline hafnia", "design": {"dopant": "Mg", "codopant": "Li", "share": 25}, "added_cations_1e14_per_cm2": {"Li": 1.81, "Mg": 5.44}, "method": "Learned potentials made this structure. NEP89 quenched the two films, and PET-MAD relaxed them, and then, with every mass set to 25 u, melted the middle of the stack at 5000 K, held it at 3200 K for 4.5 ps, cooled it to 1400 K in 9 ps and then to 100 K, and relaxed it. r²SCAN at 500 eV (PAW, Γ point, dipole correction) then relaxed it for up to 12 steps, towards 0.12 eV/Å. Atoms tagged 0 stayed where the potentials put them, and those tagged 2 moved as one body. The undoped stacks' and crystalline oxides' values were calculated beforehand in the DFT code, with the same PAW files. A threshold shift is the vacuum step of a blank, which is the same stack with a layer of HfO₂, less this stack's.", "check_against_measurements": "This method missed its check: for six elements, differences between mean shifts were 0.32 V off, where 0.25 was allowed and predicting no change gives 0.44. That supports a large change's direction, and not its size. The other quantities are unchecked. No measured shift was compared for Li.", "limits": "There is no silicon channel, gate metal or fixed charge, and the layer was put at the interface by hand. The potentials have no explicit long-range electrostatics. PET-MAD's energies favour large dipoles more than r²SCAN's do, so it probably exaggerates differences between layers. The slab's free faces can set its gap. The melt's height is fixed by an assumed volume for each oxide, which the added thickness mostly repeats.", "note": "This is one small glass. Its step scatters from glass to glass by 0.6 to 1.2 V, depending on the layer, so only the mean of many is a prediction. A state's shares are as the DFT code divides it among the atoms, and another division would give other shares.", "zero_of_the_shifts": "The blank only adds HfO₂ to HfO₂, which should shift nothing, yet its vacuum step lies 0.26 ± 0.05 V from that of the stack with no layer, for an unknown cause. So the zero of these shifts is unsure by about that much, and those from the blank were mostly more negative than the measured ones.", "threshold_shift_of_all_cells_V": {"mean": -0.521, "standard_error": 0.086, "cells": 126, "mean_from_the_stack_with_no_layer": -0.262}, "r2SCAN": {"vacuum_step_hafnia_less_silica_eV": -0.133, "slab_gap_eV": 3.703, "highest_filled_state_shares": {"O": 0.95, "Si": 0.0, "Hf": 0.05, "Mg": 0.01, "Li": 0.0}, "lowest_empty_state_shares": {"O": 0.62, "Si": 0.18, "Hf": 0.02, "Mg": 0.18, "Li": 0.0}, "threshold_shift_V": -0.883, "largest_force_left_eV_per_angstrom": 0.074, "dopants": {"Li": {"effective_coordination_number": 2.72, "oxygen_bond_angstrom": 1.958, "share_of_its_oxygens_on_Si": 0.2, "share_of_its_oxygens_on_Hf": 0.8}, "Mg": {"effective_coordination_number": 3.69, "oxygen_bond_angstrom": 1.986, "share_of_its_oxygens_on_Si": 0.61, "share_of_its_oxygens_on_Hf": 0.57}}, "Si_O_Si_bridges": 39, "oxygens_on_one_Si": 19, "O_O_bonds": 0}, "structure_from_the_learned_potentials": {"cell_angstrom": [10.5, 10.5, 28.0], "elements": "O Si O O O Si Si Si Si O O Si O O O O Si O O O O O O Si O Si O O O O O Si O O O O Si O O Si O O Si O Si Si O O O Si Si Si Si O Si Si O Si O O O Si Si O O O O O O O O O O Hf O O O Hf Hf Hf O O O Hf O O O O Hf Hf Hf Hf O Hf Hf O O O O O Hf Hf O O O Hf Hf Hf O O O O O O O Hf O O O O O O O Hf O O Hf Hf Hf O O Hf O O O O Hf O O O O O O Hf O Mg Mg O O O Mg Mg Li O O Li Mg Mg O", "tags": "100111011111110000011000110101110111101010111000010100011101000001110001222211122121211111112122112221212221222211121112211212122111221122112212111111111111111", "positions_angstrom": [[2.33, 10.034, 11.87], [4.524, 10.298, 5.803], [1.972, 4.996, 6.349], [3.085, 0.182, 9.485], [1.272, 7.384, 12.632], [1.018, 6.218, 11.559], [3.104, 3.962, 6.919], [0.124, 4.631, 13.865], [6.494, 9.776, 12.279], [1.074, 9.02, 9.785], [7.335, 5.09, 10.631], [8.93, 10.192, 13.841], [0.654, 1.036, 10.543], [0.414, 4.859, 16.906], [4.598, 0.019, 7.441], [3.506, 0.895, 5.14], [0.924, 6.164, 6.814], [7.426, 4.479, 6.196], [9.435, 8.549, 8.513], [10.196, 6.109, 14.502], [8.712, 2.054, 11.713], [1.912, 10.171, 6.745], [0.801, 6.593, 8.384], [9.848, 1.529, 6.147], [6.286, 0.8, 11.608], [6.05, 4.993, 11.634], [3.828, 8.836, 5.579], [6.103, 3.348, 12.066], [4.62, 3.964, 6.252], [1.188, 2.465, 16.478], [3.399, 3.334, 10.829], [0.175, 7.8, 9.248], [3.237, 8.404, 8.098], [7.186, 2.563, 9.815], [6.14, 6.115, 12.743], [2.749, 7.6, 15.006], [1.812, 10.343, 10.405], [7.57, 10.186, 7.396], [9.463, 3.624, 14.141], [2.565, 8.672, 6.623], [9.578, 10.289, 12.257], [9.697, 3.078, 6.554], [7.125, 2.168, 11.364], [7.352, 8.616, 11.524], [3.825, 8.162, 16.08], [2.15, 1.126, 6.023], [9.974, 0.565, 7.461], [9.91, 5.659, 6.43], [6.497, 2.114, 6.783], [3.384, 4.706, 10.046], [7.138, 0.727, 6.213], [9.621, 0.862, 11.024], [8.919, 4.444, 6.902], [8.658, 4.427, 8.521], [4.135, 9.626, 8.726], [7.356, 4.102, 9.352], [5.204, 8.968, 9.67], [1.592, 4.006, 16.216], [6.092, 4.233, 8.398], [9.275, 0.723, 14.977], [2.488, 2.455, 6.919], [8.942, 10.105, 8.279], [6.124, 3.7, 6.855], [1.508, 7.546, 6.14], [8.492, 1.073, 5.368], [2.223, 5.777, 10.567], [8.79, 0.224, 9.783], [10.251, 7.001, 10.658], [3.309, 4.565, 8.384], [6.03, 0.002, 5.267], [0.724, 1.404, 5.29], [4.794, 5.503, 10.65], [3.642, 2.563, 21.042], [5.392, 3.679, 21.323], [0.146, 5.089, 20.842], [5.386, 5.05, 22.792], [2.172, 3.808, 19.203], [7.056, 0.039, 18.753], [9.217, 5.982, 16.413], [7.145, 1.096, 22.433], [7.143, 10.34, 20.851], [2.401, 0.937, 18.527], [1.891, 10.3, 22.805], [7.257, 3.864, 18.378], [7.14, 7.813, 21.034], [8.1, 4.267, 16.605], [3.662, 1.694, 16.306], [0.164, 10.249, 17.49], [0.812, 7.93, 14.592], [1.639, 0.539, 16.444], [3.618, 9.688, 18.756], [3.606, 2.509, 18.166], [3.631, 5.09, 20.842], [5.409, 0.695, 16.003], [8.896, 3.678, 21.326], [8.889, 5.053, 22.793], [5.067, 9.024, 12.513], [5.189, 3.494, 19.04], [8.898, 10.3, 22.803], [5.393, 10.301, 22.806], [5.39, 8.931, 21.333], [3.19, 5.611, 18.719], [3.639, 10.339, 20.849], [5.558, 8.948, 19.192], [0.145, 2.563, 21.044], [3.636, 6.341, 22.427], [1.893, 3.68, 21.33], [0.05, 8.286, 18.409], [0.144, 10.341, 20.845], [0.139, 7.815, 21.037], [5.396, 2.243, 22.853], [1.885, 7.494, 22.857], [8.982, 3.869, 19.271], [9.357, 6.589, 18.305], [7.568, 1.798, 18.108], [3.644, 1.094, 22.433], [6.848, 9.722, 16.929], [7.64, 7.136, 15.939], [1.573, 4.3, 14.602], [1.895, 2.243, 22.86], [5.39, 7.491, 22.855], [1.82, 8.962, 19.289], [6.563, 1.971, 15.289], [7.138, 6.344, 22.422], [3.051, 4.393, 16.967], [7.135, 5.089, 20.837], [3.366, 9.864, 13.529], [8.891, 8.931, 21.329], [0.145, 1.092, 22.433], [5.146, 7.157, 15.782], [6.341, 5.771, 18.215], [6.257, 7.501, 17.466], [7.147, 2.564, 21.039], [8.886, 7.493, 22.854], [2.959, 9.471, 16.859], [5.032, 0.772, 18.206], [1.888, 8.931, 21.33], [3.638, 7.814, 21.043], [1.551, 6.49, 18.78], [3.996, 7.551, 17.755], [1.889, 5.051, 22.804], [8.894, 2.244, 22.86], [8.777, 9.214, 19.107], [0.138, 6.345, 22.427], [0.099, 7.806, 16.448], [4.234, 2.286, 12.142], [5.53, 7.685, 11.012], [1.563, 9.962, 14.645], [7.288, 10.09, 13.67], [0.408, 4.906, 12.266], [6.435, 7.09, 14.395], [8.379, 2.623, 15.353], [0.555, 0.796, 19.226], [4.615, 9.44, 15.178], [4.086, 1.103, 13.594], [8.972, 10.318, 16.605], [9.248, 8.255, 11.944], [0.089, 5.024, 18.89], [9.433, 8.641, 13.944]]}, "structure_after_r2SCAN": {"cell_angstrom": [10.5, 10.5, 28.0], "elements": "O Si O O O Si Si Si Si O O Si O O O O Si O O O O O O Si O Si O O O O O Si O O O O Si O O Si O O Si O Si Si O O O Si Si Si Si O Si Si O Si O O O Si Si O O O O O O O O O O Hf O O O Hf Hf Hf O O O Hf O O O O Hf Hf Hf Hf O Hf Hf O O O O O Hf Hf O O O Hf Hf Hf O O O O O O O Hf O O O O O O O Hf O O Hf Hf Hf O O Hf O O O O Hf O O O O O O Hf O Mg Mg O O O Mg Mg Li O O Li Mg Mg O", "tags": "100111011111110000011000110101110111101010111000010100011101000001110001222211122121211111112122112221212221222211121112211212122111221122112212111111111111111", "positions_angstrom": [[2.281, 9.716, 11.888], [4.524, 10.298, 5.803], [1.972, 4.996, 6.349], [3.082, 0.119, 9.551], [1.187, 7.156, 12.685], [0.956, 6.024, 11.582], [3.104, 3.962, 6.919], [0.118, 4.32, 13.888], [6.499, 9.653, 12.239], [1.061, 8.946, 9.766], [7.32, 5.04, 10.635], [8.914, 9.932, 13.876], [0.68, 0.911, 10.66], [0.452, 4.383, 16.943], [4.598, 0.019, 7.441], [3.506, 0.895, 5.14], [0.924, 6.164, 6.814], [7.426, 4.479, 6.196], [9.435, 8.549, 8.513], [10.208, 5.774, 14.566], [8.726, 1.936, 11.741], [1.912, 10.171, 6.745], [0.801, 6.593, 8.384], [9.848, 1.529, 6.147], [6.329, 0.696, 11.587], [6.047, 4.902, 11.649], [3.828, 8.836, 5.579], [6.114, 3.244, 12.032], [4.62, 3.964, 6.252], [1.252, 2.016, 16.43], [3.436, 3.243, 10.769], [0.136, 7.748, 9.272], [3.237, 8.404, 8.098], [7.231, 2.52, 9.806], [6.172, 5.962, 12.804], [2.662, 7.101, 15.174], [1.814, 10.209, 10.466], [7.57, 10.186, 7.396], [9.439, 3.322, 14.176], [2.565, 8.672, 6.623], [9.555, 10.109, 12.293], [9.697, 3.078, 6.554], [7.154, 2.067, 11.346], [7.337, 8.483, 11.468], [3.817, 7.755, 16.091], [2.15, 1.126, 6.023], [9.974, 0.565, 7.461], [9.91, 5.659, 6.43], [6.497, 2.114, 6.783], [3.378, 4.64, 10.048], [7.138, 0.727, 6.213], [9.634, 0.725, 11.096], [8.919, 4.444, 6.902], [8.658, 4.427, 8.521], [4.135, 9.626, 8.726], [7.36, 4.064, 9.351], [5.245, 8.957, 9.609], [1.639, 3.57, 16.218], [6.092, 4.233, 8.398], [9.282, 0.399, 15.058], [2.488, 2.455, 6.919], [8.942, 10.105, 8.279], [6.124, 3.7, 6.855], [1.508, 7.546, 6.14], [8.492, 1.073, 5.368], [2.175, 5.641, 10.583], [8.817, 0.184, 9.796], [10.23, 6.881, 10.651], [3.309, 4.565, 8.384], [6.03, 0.002, 5.267], [0.724, 1.404, 5.29], [4.777, 5.45, 10.687], [3.687, 1.999, 21.117], [5.437, 3.116, 21.398], [0.19, 4.526, 20.917], [5.43, 4.487, 22.867], [2.226, 3.28, 19.263], [7.109, -0.478, 18.855], [9.267, 5.521, 16.501], [7.19, 0.533, 22.508], [7.188, 9.776, 20.926], [2.435, 0.436, 18.618], [1.936, 9.736, 22.88], [7.292, 3.384, 18.487], [7.185, 7.25, 21.109], [8.125, 3.816, 16.723], [3.73, 1.2, 16.422], [0.21, 9.791, 17.569], [0.807, 7.606, 14.678], [1.698, 0.108, 16.557], [3.658, 9.164, 18.841], [3.653, 2.003, 18.283], [3.676, 4.527, 20.917], [5.497, 0.204, 16.174], [8.941, 3.114, 21.401], [8.934, 4.489, 22.868], [5.041, 8.97, 12.426], [5.236, 2.969, 19.143], [8.943, 9.737, 22.878], [5.438, 9.737, 22.881], [5.435, 8.367, 21.408], [3.26, 5.105, 18.772], [3.684, 9.775, 20.924], [5.614, 8.396, 19.259], [0.19, 2.0, 21.119], [3.681, 5.778, 22.502], [1.938, 3.117, 21.405], [0.083, 7.789, 18.488], [0.189, 9.777, 20.92], [0.184, 7.251, 21.112], [5.441, 1.68, 22.928], [1.93, 6.93, 22.932], [9.032, 3.335, 19.341], [9.421, 6.071, 18.402], [7.557, 1.297, 18.228], [3.689, 0.53, 22.508], [6.869, 9.234, 17.004], [7.652, 6.644, 16.092], [1.566, 3.922, 14.604], [1.94, 1.679, 22.935], [5.435, 6.927, 22.93], [1.859, 8.446, 19.354], [6.574, 1.535, 15.447], [7.182, 5.78, 22.497], [3.079, 3.926, 17.01], [7.18, 4.526, 20.913], [3.377, 9.753, 13.522], [8.936, 8.368, 21.404], [0.19, 0.528, 22.508], [5.179, 6.85, 15.797], [6.231, 5.256, 18.294], [6.22, 7.006, 17.574], [7.192, 2.001, 21.114], [8.931, 6.93, 22.929], [3.044, 9.038, 16.925], [5.072, 0.25, 18.354], [1.933, 8.368, 21.405], [3.683, 7.25, 21.118], [1.617, 5.964, 18.853], [4.009, 7.071, 17.798], [1.934, 4.488, 22.879], [8.939, 1.68, 22.935], [8.814, 8.694, 19.174], [0.183, 5.782, 22.502], [0.046, 7.393, 16.518], [4.248, 2.195, 12.088], [5.502, 7.629, 10.936], [1.62, 9.593, 14.722], [7.28, 9.907, 13.645], [0.364, 4.686, 12.278], [6.553, 6.745, 14.511], [8.39, 2.256, 15.419], [0.604, 0.234, 19.318], [4.562, 9.104, 15.121], [3.933, 1.02, 13.49], [9.029, 9.877, 16.66], [9.206, 8.04, 11.985], [0.155, 4.492, 18.958], [9.378, 8.37, 13.97]]}, "run_times": ["melt and quench of 2 cells with the learned potential PET-MAD, 64 runs (159 atoms): 2,486 to 4,878 s each on 4 vCPUs (AMD EPYC, Intel Xeon).", "r²SCAN relaxation, 127 runs (159 atoms): 87 to 1,360 s each on 16 vCPUs (AMD EPYC, Intel Xeon).", "HSE06 single point, 4 runs (159 atoms): 569 to 758 s each on 16 vCPUs (Intel Xeon)."]}